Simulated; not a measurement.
{"formula": "Sc8Te4Se3S", "space_group": "R-3m", "property": "band gap", "method": {"name": "HSE06, without phonons or spin–orbit coupling, but for the values that name the coupling", "program": "dft", "known_error": "In our tests HSE06 closed several narrow gaps, of up to 0.3 eV, and an optical one of 0.75 eV. A zero can also be false where the real crystal has a lower symmetry."}, "notes": ["The calculation keeps the crystal's symmetry, so it could miss a gap that needs orbitals or charges to order, or atoms to pair."], "structure": {"cell": {"a": 7.935, "c": 19.791}, "sites": [["Sc", "6c", 0, 0, 0.2378], ["Sc", "18h", 0.1556, 0.8444, 0.5684], ["Te", "3a", 0, 0, 0], ["Te", "9e", 0.5, 0, 0], ["Se", "9d", 0.5, 0, 0.5], ["S", "3b", 0, 0, 0.5]], "relaxed_in": "r²SCAN", "starting_structure": "a calculated one from the Alexandria database"}, "values": {"band_gap_eV": 0.0, "band_gap_with_spin_orbit_eV": 0.0}, "ground_state": {"method": "r²SCAN", "program": "dft", "energy_above_hull_meV_per_atom": 54, "band_gap_eV": 0.0, "band_gap_with_spin_orbit_eV": 0.0, "magnetic_order": "none"}, "notes_on_the_results": {"notes": ["When HSE06 is made self-consistent with spin–orbit coupling, there is still no gap."]}, "run_times": {"this_property": ["HSE06 single point with band energies (16 atoms, 50 k-points, bands at 5 k-points): 2.6 min on 16 vCPUs (Intel Xeon).", "r²SCAN+SOC single point with band energies (16 atoms, 108 k-points, with a search for the band edges over many further k-points): 30 s on 16 vCPUs (Intel Xeon).", "HSE06+SOC single point (16 atoms, 50 k-points): 4.3 min on 32 vCPUs (Intel Xeon).", "Together these used 3.1 vCPU-hours."]}}